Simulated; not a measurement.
{"formula": "SrAg2GeSe4", "space_group": "Pmn2_1", "property": "effective masses", "method": {"name": "r²SCAN+rVV10 without spin–orbit coupling or phonons, as the bare bands' conductivity masses, averaged over each edge's carriers at 300 K", "program": "The DFT code and BoltzTraP2 26.3.1", "known_error": "In our tests against HSE06 with spin–orbit coupling, r²SCAN's mean masses were 8% off for the electrons of 12 semiconductors and 13% off for the holes of nine, which were mostly too light."}, "notes": ["A carrier's mass is the harmonic mean over directions.", "The distance to the next band is the least at one k-point, among the states within 0.1 eV of the edge.", "Coordinates of k are in the reciprocal axes of the conventional cell.", "The remaining notes are on the crystal's structure and ground state.", "r²SCAN+rVV10 puts Cu's and Ag's filled d levels too high, so such a compound's gap is typically 0.6 to 1.1 eV too narrow, and can close."], "caution": "The crystal's structure or ground state is in some doubt; see the notes after the results.", "structure": {"cell": {"a": 9.808, "b": 6.623, "c": 6.626}, "sites": [["Ag", "4b", 0.2506, 0.2217, 0], ["Sr", "2a", 0, 0.2536, 0.4555], ["Ge", "2a", 0, 0.6868, 1.0099], ["Se", "2a", 0, 0.3407, 0.9294], ["Se", "2a", 0, 0.7247, 0.3659], ["Se", "4b", 0.1992, 0.8352, 0.8856]], "relaxed_in": "r²SCAN+rVV10", "starting_structure": "a calculated one from the Alexandria database"}, "values": {"electron_mass_mₑ": 0.18, "electron_masses_by_direction_mₑ": {"along c": 0.16, "along a": 0.17, "along b": 0.2}, "electron_density_of_states_mass_mₑ": 0.17, "effective_density_of_conduction_states_at_300_K_per_cm3": 1.8e+18, "conduction_bottom_at": "Γ", "distance_to_the_next_conduction_band_eV": 0.8, "hole_mass_mₑ": 0.73, "hole_masses_by_direction_mₑ": {"along b": 0.38, "along a": 1.1, "along c": 1.8}, "hole_density_of_states_mass_mₑ": 0.85, "effective_density_of_valence_states_at_300_K_per_cm3": 2e+19, "valence_top_at": "zone-boundary point k = (0, 0.5, 0)", "distance_to_the_next_valence_band_eV": 0.35}, "ground_state": {"method": "r²SCAN+rVV10", "program": "dft", "energy_above_hull_meV_per_atom": 62, "magnetic_order": "none"}, "notes_on_the_results": {"notes": ["The remaining notes are on the crystal's structure and ground state.", "The crystal's relaxation moved far from the starting structure.", "The crystal lies 62 meV per atom above another structure of this formula, one from OQMD in space group I222."]}, "run_times": {"this_property": ["r²SCAN+rVV10 single point with band energies, 6 runs (16 atoms, 24 k-points): from 19 s (bands at 36 k-points) to 1.9 min (bands at 320 k-points) on 16 vCPUs (AMD EPYC), summing to 6.8 min.", "BoltzTraP2, band interpolation and Boltzmann transport (16 atoms, 3 bands, 583 irreducible k-points): 13 s on 4 vCPUs (AMD EPYC).", "Together these used 1.8 vCPU-hours."]}}